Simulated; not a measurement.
{"formula": "K2PrBr5", "space_group": "Pnma", "property": "phonon spectrum", "method": {"name": "harmonic phonons by finite displacements in r²SCAN+rVV10", "program": "Our DFT code for the forces and phonopy 4.13 for the interpolation, with our own scripts for the force constants and sums", "known_error": "In our tests of r²SCAN on insulators without moments, the highest optical frequency at Γ, without any longitudinal shift, was typically 1.3% from the measured one (91 crystals) and the entropy at 298 K 1.2% (62), with nine in ten within about 6 and 4%, but one soft polar mode was 30% too low."}, "notes": ["The force constants are from frozen waves at 8 distinct wavevectors, on a superlattice that is at least 16 Å across.", "The LO–TO splitting is from Born charges and ε∞ found by perturbation theory in our DFT code with r²SCAN.", "The optical frequencies at Γ are without the shift of the longitudinal modes.", "The sums over the modes are given whether or not the crystal survives to each temperature, and leave out anharmonicity and thermal expansion.", "The sums also lack the part of the 4f electrons that are held in the core.", "An instability between the calculated wavevectors could be missed, as could a weak one to a uniform strain.", "The Debye temperature is that of a Debye spectrum with the same mean frequency, and can lie far from the usual one, which rests on the sound waves.", "The dispersion's lines are in the reciprocal axes of the conventional cell, and run from Γ up to the wave that doubles the primitive cell. A point with * is interpolated, which is least sure for the lowest branches, and can make a real mode imaginary. At ζ = 0 the longitudinal modes have their shift for that direction. Only the lowest and the highest modes are listed, and … stands for the rest.", "Wavevectors q are in the reciprocal axes of the conventional cell.", "Our tests of these vibrations against measurement had no crystal with a partly filled 4f shell in the core.", "The remaining notes are on the crystal's structure and ground state.", "Pr is calculated as trivalent, with its 4f electrons held in the core, so their moment and levels are left out. Its PAW file is pslibrary's, regenerated with an added f projector that was set by agreement with VASP.", "The gap in r²SCAN+rVV10 is usually too narrow, but the 4f levels that are left out, above all Pr's and Tb's, can really lie inside a wide gap, and make the real one narrower still."], "values": {"has_imaginary_modes": false, "highest_frequency_cm-1": 191, "optical_frequencies_at_gamma_cm-1": [34, 34, 36, 38, 38, 46, 47, 48, 48, 54, 55, 57, 58, 60, 60, 61, 64, 65, 67, 69, 69, 70, 72, 72, 72, 74, 75, 77, 79, 80, 81, 82, 82, 82, 85, 85, 86, 86, 91, 91, 98, 99, 99, 100, 100, 101, 104, 104, 104, 106, 108, 108, 109, 112, 114, 114, 114, 114, 115, 116, 117, 118, 123, 123, 125, 125, 126, 127, 134, 134, 134, 135, 136, 136, 137, 138, 138, 146, 147, 150, 150, 153, 154, 156, 156, 158, 158, 160, 164, 164, 165, 170, 180], "highest_longitudinal_frequency_at_gamma_cm-1": 191, "frequencies_at_zone_boundary_cm-1": {"q = (1/2, 0, 0)": [18, 18, 22, 22, 31, 31, 44, 44, 44, 44, 48, 48, 54, 54, 57, 57, 60, 60, 62, 62, 64, 64, 70, 70, 72, 72, 74, 74, 74, 74, 77, 77, 79, 79, 79, 79, 84, 84, 89, 89, 90, 90, 96, 96, 98, 98, 100, 100, 101, 101, 105, 105, 105, 105, 107, 107, 112, 112, 114, 114, 115, 115, 120, 120, 120, 120, 124, 124, 130, 130, 131, 131, 132, 132, 135, 135, 137, 137, 141, 141, 147, 147, 151, 151, 153, 153, 156, 156, 161, 161, 164, 164, 168, 168, 184, 184], "q = (0, 0, 1/2)": [26, 26, 34, 34, 40, 40, 44, 44, 45, 45, 49, 49, 53, 53, 56, 56, 60, 60, 61, 61, 63, 63, 66, 66, 67, 67, 72, 72, 72, 72, 75, 75, 77, 77, 81, 81, 84, 84, 87, 87, 87, 87, 91, 91, 96, 96, 103, 103, 103, 103, 104, 104, 107, 107, 110, 110, 111, 111, 115, 115, 118, 118, 121, 121, 122, 122, 124, 124, 125, 125, 125, 125, 132, 132, 135, 135, 138, 138, 141, 141, 146, 146, 149, 149, 154, 154, 157, 157, 164, 164, 166, 166, 170, 170, 183, 183], "q = (1/2, 0, 1/2)": [30, 30, 35, 35, 41, 41, 42, 42, 46, 46, 47, 47, 51, 51, 56, 56, 61, 61, 62, 62, 63, 63, 64, 64, 69, 69, 71, 71, 72, 72, 76, 76, 76, 76, 83, 83, 84, 84, 87, 87, 87, 87, 92, 92, 94, 94, 98, 98, 106, 106, 107, 107, 107, 107, 109, 109, 111, 111, 114, 114, 116, 116, 122, 122, 123, 123, 125, 125, 125, 125, 126, 126, 133, 133, 135, 135, 141, 141, 142, 142, 146, 146, 148, 148, 157, 157, 157, 157, 161, 161, 164, 164, 166, 166, 186, 186], "q = (1/2, 1/2, 0)": [31, 31, 31, 31, 37, 37, 37, 37, 49, 49, 49, 49, 57, 57, 57, 57, 64, 64, 64, 64, 66, 66, 66, 66, 70, 70, 70, 70, 74, 74, 74, 74, 83, 83, 83, 83, 88, 88, 88, 88, 93, 93, 93, 93, 94, 94, 94, 94, 103, 103, 103, 103, 110, 110, 110, 110, 113, 113, 113, 113, 118, 118, 118, 118, 119, 119, 119, 119, 129, 129, 129, 129, 133, 133, 133, 133, 138, 138, 138, 138, 147, 147, 147, 147, 155, 155, 155, 155, 161, 161, 161, 161, 182, 182, 182, 182], "q = (0, 1/2, 0)": [31, 31, 35, 35, 38, 38, 40, 40, 45, 45, 46, 46, 53, 53, 59, 59, 60, 60, 60, 60, 64, 64, 69, 69, 70, 70, 72, 72, 74, 74, 77, 77, 83, 83, 85, 85, 88, 88, 90, 90, 90, 90, 92, 92, 93, 93, 98, 98, 101, 101, 104, 104, 108, 108, 110, 110, 113, 113, 114, 114, 118, 118, 119, 119, 120, 120, 121, 121, 124, 124, 130, 130, 133, 133, 134, 134, 134, 134, 143, 143, 146, 146, 148, 148, 150, 150, 156, 156, 162, 162, 170, 170, 174, 174, 184, 184], "q = (0, 1/2, 1/2)": [31, 31, 37, 37, 37, 37, 41, 41, 50, 50, 50, 50, 53, 53, 57, 57, 57, 57, 61, 61, 64, 64, 66, 66, 70, 70, 70, 70, 75, 75, 77, 77, 81, 81, 84, 84, 85, 85, 90, 90, 91, 91, 95, 95, 95, 95, 98, 98, 104, 104, 105, 105, 108, 108, 108, 108, 112, 112, 114, 114, 115, 115, 119, 119, 121, 121, 123, 123, 124, 124, 128, 128, 131, 131, 132, 132, 136, 136, 138, 138, 145, 145, 145, 145, 153, 153, 161, 161, 163, 163, 168, 168, 175, 175, 182, 182], "q = (1/2, 1/2, 1/2)": [33, 33, 33, 33, 41, 41, 41, 41, 50, 50, 50, 50, 54, 54, 54, 54, 60, 60, 60, 60, 65, 65, 65, 65, 69, 69, 69, 69, 77, 77, 77, 77, 84, 84, 84, 84, 86, 86, 86, 86, 93, 93, 93, 93, 98, 98, 98, 98, 103, 103, 103, 103, 108, 108, 108, 108, 114, 114, 114, 114, 118, 118, 118, 118, 120, 120, 120, 120, 127, 127, 127, 127, 131, 131, 131, 131, 137, 137, 137, 137, 145, 145, 145, 145, 154, 154, 154, 154, 170, 170, 170, 170, 178, 178, 178, 178]}, "dispersion_cm-1": {"(ζ, 0, 0)": {"ζ = 0": [0, 0, 0, 34, 34, 36, 38, 39, 46, 47, 48, 48, 54, 55, 58, 59, 60, "…", 164, 165, 167, 180, 188], "ζ = 1/4*": [9, 11, 16, 27, 31, 37, 40, 41, 45, 46, 48, 48, 54, 55, 58, "…", 164, 166, 168, 181, 187], "ζ = 1/2": [18, 18, 22, 22, 31, 31, 44, 44, 44, 44, 48, 48, 54, 54, 57, 57, 60, 60, 62, 62, 64, 64, 70, 70, 72, 72, 74, 74, 74, 74, "…", 156, 156, 161, 161, 164, 164, 168, 168, 184, 184]}, "(0, ζ, 0)": {"ζ = 0": [0, 0, 0, 34, 34, 36, 38, 39, 46, 47, 48, 48, 54, 55, 57, 58, 60, "…", 164, 165, 170, 180, 191], "ζ = 1/4*": [16, 18, 29, 35, 36, 38, 39, 41, 44, 47, 48, 49, 50, 55, 58, "…", 167, 171, 175, 177, 189], "ζ = 1/2": [31, 31, 35, 35, 38, 38, 40, 40, 45, 45, 46, 46, 53, 53, 59, 59, 60, 60, 61, 61, 64, 64, 69, 69, 70, 70, 72, 72, 74, 74, "…", 155, 155, 162, 162, 170, 170, 174, 174, 185, 185]}, "(0, 0, ζ)": {"ζ = 0": [0, 0, 0, 34, 34, 36, 38, 39, 46, 47, 48, 48, 54, 55, 57, 58, 60, "…", 164, 165, 170, 180, 191], "ζ = 1/4*": [14, 20, 28, 34, 37, 37, 37, 40, 43, 47, 49, 52, 53, 53, 55, 59, "…", 164, 167, 175, 177, 189], "ζ = 1/2": [26, 26, 34, 34, 41, 41, 44, 44, 45, 45, 49, 49, 53, 53, 56, 56, 60, 60, 61, 61, 63, 63, 66, 66, 67, 67, 72, 72, 72, 72, 75, 75, "…", 157, 157, 164, 164, 166, 166, 170, 170, 183, 183]}}, "density_of_states": {"bin_width_cm-1": 10, "percent_of_modes": [0, 0, 1, 4, 5, 6, 9, 8, 7, 7, 8, 9, 8, 7, 5, 5, 4, 2, 2, 0]}, "mean_frequency_cm-1": 100, "mean_frequency_by_element_cm-1": {"K": 105, "Pr": 112, "Br": 96}, "debye_temperature_of_the_mean_frequency_K": 193, "widest_gap_cm-1": 0, "zero_point_energy_meV_per_atom": 18.7, "vibrational_free_energy_meV_per_atom": {"50 K": 17, "100 K": 10, "200 K": -21, "298 K": -62, "600 K": -235, "1000 K": -525}, "vibrational_entropy_J_per_K_mol_atoms": {"50 K": 8.4, "100 K": 20.5, "200 K": 36.1, "298 K": 45.7, "600 K": 62.9, "1000 K": 75.6}, "isochoric_heat_capacity_J_per_K_mol_atoms": {"50 K": 13.4, "100 K": 20.7, "200 K": 23.7, "298 K": 24.4, "600 K": 24.8, "1000 K": 24.9}, "isochoric_specific_heat_at_298_K_J_per_g_K": 0.315, "mean_on_site_force_constant_N_per_m": {"K": 27, "Pr": 128, "Br": 51}, "rms_displacement_along_one_axis_at_298_K_Å": {"K": 0.165, "Pr": 0.118, "Br": 0.144}, "rms_displacement_along_one_axis_at_0_K_Å": {"K": 0.068, "Pr": 0.039, "Br": 0.052}, "rms_displacement_by_axis_at_298_K_Å": {"K": {"a": 0.167, "b": 0.153, "c": 0.173}, "Pr": {"a": 0.129, "b": 0.107, "c": 0.117}, "Br": {"a": 0.154, "b": 0.14, "c": 0.139}}}, "structure": {"cell": {"a": 13.174, "b": 9.166, "c": 8.355}, "sites": [["K", "8d", 0.172, 0.0054, 0.0572], ["Pr", "4c", 0.0074, 0.25, 0.5816], ["Br", "4c", 0.0053, 0.25, 0.9378], ["Br", "4c", 0.1855, 0.25, 0.3684], ["Br", "4c", 0.2886, 0.25, 0.8345], ["Br", "8d", 0.0787, 0.5464, 0.6721]], "relaxed_in": "r²SCAN+rVV10", "starting_structure": "a calculated one from the Materials Project"}, "ground_state": {"method": "r²SCAN+rVV10", "program": "our DFT code", "energy_above_hull_meV_per_atom": 0, "magnetic_order_without_4f_moments": "none"}, "notes_on_the_results": {"notes": ["The zone's boundary is listed only where a wave doubles the cell. The softest mode there has 64% of its kinetic energy on Br, 22% on Pr and 13% on K, and moves the atoms mostly along c.", "The spectrum has no gap wider than 6 cm⁻¹."]}, "run_times": {"this_property": ["Our DFT code, r²SCAN+rVV10 single point, 121 runs: from 10 s (32 atoms, 16 k-points) to 52 s (64 atoms, 8 k-points) on 16 vCPUs (AMD EPYC), summing to 63 min.", "Our DFT code, r²SCAN DFPT permittivity and Born charges with their ground state (32 atoms, 12 k-points, 48-point k-mesh for the field's response in a reduced basis): 11 min on 16 vCPUs (AMD EPYC).", "phonopy, phonon spectrum and thermal properties from given force constants (32 atoms): 5 s on 4 vCPUs (AMD EPYC).", "phonopy, phonon density of states from given force constants (32 atoms): 2 s on 4 vCPUs (AMD EPYC).", "phonopy, phonon dispersion from given force constants (32 atoms): 2 s on 4 vCPUs (AMD EPYC).", "Together these used 20 vCPU-hours."]}}